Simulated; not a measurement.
{"formula": "MgGeAs2", "space_group": "I-42d", "property": "spin–orbit splittings at the band edges", "method": {"name": "r²SCAN with spin–orbit coupling", "program": "dft", "known_error": "In our tests on 11 semiconductors with no atom heavier than tellurium, r²SCAN's split-off energies were typically 5% under the measured ones (in Carrier and Wei, arXiv:cond-mat/0403409), while its gaps are usually too narrow, and its spin splittings have had only one test against measurement (Sakano et al., arXiv:1205.3005)."}, "notes": ["The bands, and so the gap, were made self-consistent with spin–orbit coupling, with no atom moved.", "The remaining notes are on the crystal's structure and ground state.", "The gap in r²SCAN is typically 20 to 30% too narrow, by our tests."], "values": {"r²SCAN_gap_without_the_coupling_eV": 1.22, "r²SCAN_gap_with_the_coupling_eV": 1.17, "valence_top_at": "Γ", "conduction_bottom_at": "Γ", "valence_split_off_energy_eV": 0.29, "valence_spin_splitting_meV": 3, "valence_spin_splitting_coefficient_α_eV_Å": 0.18, "conduction_spin_splitting_meV": 0, "conduction_spin_splitting_coefficient_α_eV_Å": "under 0.05"}, "structure": {"cell": {"a": 5.963, "c": 11.097}, "sites": [["Mg", "4a", 0, 0, 0], ["Ge", "4b", 0, 0, 0.5], ["As", "8d", 0.2753, 0.25, 0.125]], "relaxed_in": "r²SCAN", "starting_structure": "a calculated one from the Materials Project"}, "ground_state": {"method": "r²SCAN", "program": "dft", "energy_above_hull_meV_per_atom": 8, "magnetic_order": "none"}, "notes_on_the_results": {"notes": ["Without the coupling, the valence edge at Γ has three levels within 219 meV. With it, the second pair of levels there lies 174 meV lower than the first, and the third 422 meV lower. That fits one threefold level which the crystal field has split, with a split-off energy of 294 meV, though the levels' orbitals weren't examined.", "Without the coupling, the conduction edge isn't a threefold level that lies clear of the other bands, so it gets no split-off energy.", "Spins at the valence edge: the band's two branches lie 3.1 meV apart. The edge lies 0.009 Å⁻¹ from Γ, where time reversal makes them meet, and under 1 meV higher than the band there. Near Γ they part by 2αk, with a linear coefficient α of 0.18 eV Å across [0 0 1] and next to nothing along it. The spins turn the opposite way to k as k goes round the point, in Dresselhaus's pattern. Their component along any one axis makes up at most 50% of their squared length, with each direction of k weighted by its splitting squared.", "Spins at the conduction edge: the band's two branches lie within 1 meV of each other. Near Γ they have no splitting that is linear in k, or one with a coefficient under 0.05 eV Å."]}, "run_times": {"this_property": ["r²SCAN+SOC single point with band energies (8 atoms, 75 k-points, with a search for the band edges): 84 s on 16 vCPUs (Intel Xeon)."]}}